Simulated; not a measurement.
{"film": "amorphous In–Ga oxide (In:Ga = 1:2)", "defect": "one added F", "series": "Added F atoms in amorphous In–Ga oxide (In:Ga = 1:2), from site to site", "method": "Plane-wave PAW DFT in our DFT code, at the one k-point (¼, ¼, ¼) and at the film's own fixed lattice. r²SCAN found the structures, with the middle of a smooth cutoff at 330 eV in the searches and then at 540 eV. HSE06, DD-PBE0 and HISS are single points at those structures, at 510 eV. DD-PBE0 has 1/ε∞ = 0.284 of exact exchange, by the film's calculated ε∞, and HISS is a double range-separated hybrid. An even number of electrons was relaxed without spin, and then tested for a lower magnetic state in r²SCAN, but not in the hybrids. \"HSE06, relaxed\" is no single point, but has each structure converged again in HSE06. At each charge DFT relaxed starting structures about the site. Where a first round of those gave a form of the wanted sort, with an even number of electrons, a learned potential proposed more. The lowest form of that sort was taken, which needn't be the lowest in the cell. Where hops were searched, it then settled, step by step, into any lower minimum that it reaches with its charge kept, either over less than 0.2 eV or, if that minimum is no hop away, by a way no higher than its lowest hop. The film wasn't annealed about it. Only the ion F⁻ was searched, between the film's atoms or in the place of an O that it pushes out. The first starts lay within about 3.5 Å of the chosen O, and were followed wherever they relaxed to. A formation energy has the Fermi level at the same method's conduction edge, counts F from ½F₂ at rest, and has Kumagai and Oba's correction for a charge's images. The edges are from a 2×2×2 mesh through Γ. Electrons that spread over more than a quarter of the atoms are the band's, and give no value. Atoms' charges and spins, lengths and harmonic wavenumbers are r²SCAN's, the last with all but the defect's own atoms held. A free energy adds the ideal gases, those atoms' modes and an O₂'s spin states, less the chosen O's three modes for each O of the film that those atoms include or replace, and no other change in the film's vibrations or edges. To see whether the glass itself had relaxed, each of r²SCAN's forms was undone and relaxed, which can miss a gain. A form one hop away wasn't, and may include one. It's the end of a hop that was recorded, and others may end lower. In, Ga and Zn count as bonded to O, F or N within 2.65, 2.35 and 2.5 Å, and to Cl within 0.35 more. Two anions are bonded within 2.1 Å, or 2.3 with Cl. A metal's count of O leaves out an added O₂. Its bond to O is broken or made if it passes that length by 0.15 Å on both sides. Coordinates are in Å from the middle of the defect's anions, or from the O that has most of a lone hole, as are a form's distances to the chosen site and to other forms. The film's change leaves out any atom that is added or taken out, with its bonds.", "film's_making": "The film is modelled by 8 cubic, periodic and stoichiometric cells of 180 atoms, with no surface and no hydrogen of their own. A learned potential cooled each from a melt, at 10 K/ps from 1,900 to 700 K, at no pressure. r²SCAN relaxed the cells to zero pressure, though a cube keeps a shear stress of about 1 GPa, and aged them: it put a vacancy (neutral, and +2) or a proton at each O, or a hydride beside each metal atom, relaxed, undid that and relaxed again, and kept any form that was over 0.04 eV lower with no O–O or metal–metal bond. A wider search can still find lower ones. A sputtered or ALD film isn't made so, and its structure may differ.", "known_errors": "At 30 sites of ten such defects in three compositions, r²SCAN's search was repeated with up to twice the starts and other random shakes. Of their 55 forms, 51 kept their energy within 0.05 eV. The other four differed by 0.3 to 0.5 eV (20 to 35% of r²SCAN's mean gap), two each way, so a search can miss a lower form. In cells four times as large, relaxed again in r²SCAN at the lower cutoff and with no new search, 55 formation energies moved by 0.13 eV, and 39 levels by 0.12 (root mean squares; both about 9% of that gap). Those of charged added O, of two holes and of two trapped electrons moved by up to 0.5. At the same structures, 16 r²SCAN levels differed in VASP by 0.04 eV, and 47 formation energies by 0.08 (root mean squares; 3 and 6% of that gap).", "lab_check": "No energy or level of this defect in an amorphous film was compared with a measurement, so those and their trends with composition are unchecked. In crystals, the enthalpies of making ZnF₂ and GaF₃ from their metals' oxides and F₂, with O₂ given off, were compared with measured ones, at 298 K and with r²SCAN's harmonic modes. HSE06's were 2.5% off (0.05 eV for each F; a root mean square), within our bar of 0.2 eV, r²SCAN's and DD-PBE0's 3%, and HISS's 6%. HSE06's gap of amorphous InGaZnO₄ is 21% under measured ones, and DD-PBE0's and HISS's are 8 to 9% over.", "cell": {"atoms": "In24 Ga48 O108", "side_Å": 13.11, "film's_density_g/cm³": 5.82}, "site": "cell 7, site 105, an O that was chosen at random, apart from its cell's others", "cell's_gap_eV": {"r²SCAN": 1.77, "HSE06": 2.87, "DD-PBE0": 3.91, "HISS": 3.87, "HSE06, relaxed": 2.91}, "calculated_static_permittivity_in_the_correction": 12.8, "charges": [{"charge": "−1", "starting_structures": "45", "it_is": "a fluoride ion", "its_anions": [{"atom": "F", "its_metals_(and_how_many_O_each_has)": "Ga at 1.98 Å (4 O), In at 2.17 Å (5 O), In at 2.29 Å (5 O)", "Bader_charge_e": -0.8}], "from_the_chosen_site_Å": 5.01, "film's_change": {"furthest_move": "O by 0.72 Å", "move_over_0.5_Å": "2 O", "bonds_broken": "1 Ga–O", "bonds_made": "1 Ga–O"}, "atoms_within_3.5_Å_xyz": "F 0.00 0.00 0.00; Ga -0.78 0.19 1.81; In -1.89 -0.46 -0.96; In 2.24 -0.18 0.47; O 1.02 -0.30 2.18; O -2.25 0.75 0.77; O 1.97 1.25 -1.13; O 1.61 -1.87 -0.81; O -0.90 1.31 -2.09; Ga 0.49 2.32 -1.38; O -1.62 -2.43 -0.06; O -0.51 3.10 -0.07; Ga 0.53 -2.11 -2.28; O -1.18 -1.50 -2.61; O -1.68 -1.33 2.43; Ga -2.26 2.50 0.31", "its_own_atoms'_wavenumbers_cm⁻¹": [441, 382, 197], "formation_energy_eV": {"r²SCAN": -3.11, "HSE06": -3.01, "DD-PBE0": -3.49, "HISS": -3.59, "HSE06, relaxed": -3.04}, "of_which_the_images'_correction_in_r²SCAN_eV": 0.09, "to_add_for_a_free_energy_eV": {"against": "1 bar of F₂", "100 °C": 0.34}}], "notes": ["At charge −1, this is the form into which it settled while its hops were searched, 0.02 eV under the first search's lowest in r²SCAN.", "At charge −1, the film doesn't go back once the defect is undone, but in r²SCAN stays 0.09 eV over where it began."], "note_on_the_runs": "A run of rough relaxations has up to four, with the time of all and the steps of the longest.", "run_times": ["rough r²SCAN relaxations of a search, in our DFT code, 14 runs (180 to 181 atoms): 109 to 1,572 s each on 4 vCPUs (AMD EPYC, AMD EPYC 9755, Intel Xeon).", "relaxations with a learned potential, and not DFT (181 atoms): 6 s on one shared H100.", "r²SCAN relaxation and single point, in our DFT code, 3 runs (180 to 181 atoms): 231 to 310 s each on 8 vCPUs (AMD EPYC 9755, Intel Xeon).", "single points in HSE06, DD-PBE0, HISS, with the search for lower states, in our DFT code, 2 runs (181 atoms): 40 to 50 s each on one H100.", "HSE06 relaxation and single point, in our DFT code, 2 runs (181 atoms): 25 to 26 s each on one H100.", "r²SCAN force constants by finite differences, in our DFT code, 3 runs (180 to 181 atoms): 184 to 553 s each on 8 vCPUs (AMD EPYC, AMD EPYC 9755, Intel Xeon).", "the molecule F₂ in each method, with its modes, in our DFT code (2 atoms): 392 s on 8 vCPUs (Intel Xeon).", "rough r²SCAN relaxations of a search, in our DFT code (180 atoms): 8 s on one H200.", "r²SCAN relaxation and single point, in our DFT code (180 atoms): 14 s on one H200.", "single points in HSE06, DD-PBE0, HISS, with the search for lower states, in our DFT code (180 atoms): 48 s on one H200.", "HSE06 relaxation and single point, in our DFT code (180 atoms): 20 s on one H200.", "single points in r²SCAN, HSE06, DD-PBE0, HISS, with the search for lower states, in our DFT code (180 atoms): 136 s on one H200.", "single points in HSE06, with the search for lower states, in our DFT code (180 atoms): 41 s on one H200."]}